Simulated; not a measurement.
{"formula": "Cu2SiSe3", "space_group": "Cc", "property": "piezoelectric response", "method": {"name": "r²SCAN, from the Berry phases and stresses of strained cells, the Born charges and the vibrations at Γ, at 0 K", "program": "dft", "known_error": "In our tests of r²SCAN on three crystals like wurtzite, d₃₃ was 2 to 20% from the measured one, and a soft crystal's coefficients, or those whose electrons' and atoms' parts largely cancel, can be much further off."}, "notes": ["The coefficients are the independent ones of one domain, in Voigt's notation, with x along a and y in the plane of a and b. e is for a held strain, and d for a free crystal.", "The remaining notes are on the crystal's structure and ground state.", "r²SCAN puts Cu's and Ag's filled d levels too high, so such a compound's gap is typically 0.6 to 1.1 eV too narrow, and can close."], "caution": "Some of these results are doubtful; see the notes after them.", "values": {"largest_longitudinal_e_C_per_m2": 0.22, "largest_longitudinal_d_pC_per_N": 2.4, "largest_shear_d_pC_per_N": 2.7, "size_of_hydrostatic_d_pC_per_N": 0.8, "largest_longitudinal_g_mV_m_per_N": 19.7, "largest_thickness_coupling_k2_percent": 0.3, "largest_shear_thickness_coupling_k2_percent": 0.3, "largest_clamped_film_e31f_C_per_m2": 0.14, "largest_harvesting_figure_GPa": 0.2, "e_C_per_m2": {"e11": 0.05, "e12": 0.01, "e13": -0.06, "e15": -0.01, "e24": 0.02, "e26": -0.01, "e31": 0.0, "e32": -0.05, "e33": 0.21, "e35": -0.02}, "d_pC_per_N": {"d11": 0.7, "d12": 0.0, "d13": -0.7, "d15": -0.8, "d24": 0.6, "d26": 0.0, "d31": -0.1, "d32": -1.3, "d33": 2.2, "d35": -1.3}, "elastic_constants_GPa": {"C11": 124, "C12": 49.0, "C13": 42.2, "C22": 128, "C23": 45.0, "C33": 124, "C44": 28.0, "C55": 25.9, "C66": 34.9, "C15": 10.7, "C25": -11.4, "C35": -0.9, "C46": -10.1}}, "structure": {"cell": {"a": 6.676, "b": 11.729, "c": 6.681, "beta": 108.48}, "sites": [["Cu", "4a", 0, 0.0869, 0], ["Cu", "4a", 0.0093, 0.2549, 0.5022], ["Si", "4a", 0.0264, 0.4152, 0.0232], ["Se", "4a", 0.383, 0.4153, 0.1219], ["Se", "4a", 0.3877, 0.0786, 0.1438], ["Se", "4a", 0.388, 0.2417, 0.6259]], "relaxed_in": "r²SCAN", "starting_structure": "a calculated one from the Materials Project"}, "ground_state": {"method": "r²SCAN", "program": "dft", "energy_above_hull_meV_per_atom": 19, "magnetic_order": "none"}, "notes_on_the_results": {"notes": ["The longitudinal e is largest in size along (x, y, z) = (−0.14, 0.00, 0.99), at +0.22 C/m². Of that, +0.78 comes from the electrons with the atoms held, and −0.56 from the atoms' shifts.", "A plate's most nearly longitudinal thickness vibration has a coupling k² of up to 0.3%, with the plate's normal along (x, y, z) = (−0.18, 0.00, 0.98). Along it, the static permittivity with the cell held is 13.8, and the stiffness against stretching is 123 GPa. A shear thickness vibration's k² is up to 0.3%, with the normal along (x, y, z) = (−0.50, −0.50, 0.71).", "In a film that its substrate holds in the plane, the transverse coefficient e₃₁,f, which is the charge on its faces for a stretch in the plane, is up to 0.14 C/m² in size, with the film's normal along (x, y, z) = (−0.05, 0.00, 1.00). The harvesting figure e₃₁,f²/ε is up to 0.2 GPa, with the normal along (x, y, z) = (−0.04, 0.00, 1.00), where the film's relative permittivity is 13.8.", "In size, the largest longitudinal d is 2.4 pC/N, along (x, y, z) = (−0.21, 0.00, 0.98). The largest voltage coefficient g of a plate with electrodes on its faces, which is d over the free crystal's permittivity, both along its normal, is 19.7 mV m/N, along (x, y, z) = (−0.20, 0.00, 0.98). The largest shear coefficient of any cut is 2.7 pC/N in size, with the field along (x, y, z) = (−0.10, 0.60, 0.80), and the shear in a plane that contains the field. The hydrostatic coefficient, which is the polarisation that an equal pressure on all sides gives, is 0.8 pC/N in size.", "The electrons' and the atoms' parts largely cancel, so e and the figures that follow from it are rough."]}, "run_times": {"this_property": ["r²SCAN DFPT Γ-point phonons, permittivity and Born charges with their ground state (12 atoms, 180 k-points): 57 min on 16 vCPUs (AMD EPYC).", "r²SCAN single point with Berry-phase polarisation, 9 runs (12 atoms, 7×7×7 k-mesh): 61 s to 3.0 min each on 16 vCPUs, summing to 14 min.", "Together these used 19 vCPU-hours."]}}